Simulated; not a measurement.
{"formula": "NdIBr2", "space_group": "C2/m", "property": "refractive index and optical absorption", "method": {"name": "r²SCAN+rVV10 by independent particles, moved to HSE06's gap, without excitons, local fields, phonons or spin–orbit coupling", "program": "our DFT code", "known_error": "We have no test with 4f electrons held in the core, and in our tests on 54 other crystals with direct gaps over 1.2 eV, it missed the refractive index measured below the gap by 3% on average."}, "notes": ["Local fields would lower the index and the absorption most for light polarised perpendicular to its layers. In our tests on four layered semiconductors, that index less the one within the layers was 0.2 to 0.6 too high, so a large birefringence may be half the real one, and a small one many times too small or of the wrong sign. If p, d or f levels of I form a band edge, spin–orbit coupling mixes them, which can brighten a weak or forbidden transition, though not one that parity forbids, and can shrink the spread between polarisations. The 4f electrons of Nd are held in the core, so every transition from or to them is missing, and the real crystal can absorb light below these onsets.", "The onsets share the error of HSE06's gap. In our tests on six semiconductors with 4f electrons in the core, HSE06's gap was narrower than the measured one, mostly an edge of absorption, by 0.35 eV on average and by up to 0.6.", "Coordinates of k are in the reciprocal axes of the conventional cell.", "The remaining notes are on the crystal's structure and ground state.", "Nd is calculated as trivalent, with its 4f electrons held in the core, so their moment and levels are left out. Its PAW file is pslibrary's, regenerated with an added f projector that was set by agreement with VASP.", "The gap in r²SCAN+rVV10 is usually too narrow, but the 4f levels that are left out, above all Pr's and Tb's, can really lie inside a wide gap, and make the real one narrower still.", "With spin–orbit coupling a gap in r²SCAN+rVV10 is usually too narrow, so it needn't be nearer the real one than the gap without.", "The ground state's values with spin–orbit coupling are our DFT code's without it, plus the changes that VASP finds in r²SCAN, since our DFT code can't add it with our PAW files that hold 4f electrons in the core."], "caution": "Some of these results are doubtful; see the notes after them.", "structure": {"cell": {"a": 7.344, "b": 13.394, "c": 6.919, "beta": 107.78}, "sites": [["Nd", "4g", 0, 0.1676, 0], ["I", "4i", 0.2393, 0, 0.2748], ["Br", "8j", 0.2523, 0.182, 0.7519]], "relaxed_in": "r²SCAN+rVV10", "starting_structure": "a calculated one, made by putting other elements into a structure from the Materials Project or the Crystallography Open Database and relaxing it with the learned potential PET-OMat"}, "values": {"refractive_index_at_long_wavelengths": 1.93, "electronic_permittivity": 3.74, "refractive_index_at_589_nm": 2.0, "refractive_index_at_589_nm_by_polarisation": {"at 27° from c": 1.95, "at 45° from a": 2.01, "along b": 2.03}, "birefringence_at_long_wavelengths": 0.069, "birefringence_at_589_nm": 0.086, "abbe_number": 20, "onset_of_direct_absorption_at_1_per_μm_eV": 4.28, "onset_above_band_gap_eV": 0.32, "onset_of_direct_absorption_at_10_per_μm_eV": 4.43, "direct_absorption_at_589_nm_per_μm": 0, "efficiency_of_an_ideal_solar_cell_0.5_μm_thick_by_direct_absorption_percent": 0.0}, "ground_state": {"method": "r²SCAN+rVV10", "program": "our DFT code", "energy_above_hull_meV_per_atom": 72, "magnetic_order_without_4f_moments": "none"}, "notes_on_the_results": {"notes": ["Every transition is moved up by 0.61 eV, which makes the least direct gap 4.21 eV, as in HSE06. The band gap in HSE06 is 3.97 eV, and without phonons nothing is absorbed between the two.", "The transition across r²SCAN+rVV10's least direct gap, at a point near k = (0.07, 1, 0.03), is weak: its Kane energy 2|p|²/m is 0.24 eV, as a mean over polarisations. The first transition at that point whose mean Kane energy is 1 eV or more lies 0.83 eV higher.", "Some polarisation reaches 1 per μm at 4.22 eV, and at 4.43 eV all of them do, a spread of 0.20 eV. The first polarisation lies at 52° from c and the last at 31° from a, 87° apart.", "Up to 11 eV, the mean ε₂, smoothed by 0.1 eV, has peaks of 4.3 at 5.3 eV, 5.9 at 7.7 eV and 4.1 at 9.0 eV.", "Spin–orbit coupling, which is left out, narrows the least direct gap by an estimated 0.13 eV, and may move the onsets by as much.", "The remaining notes are on the crystal's structure and ground state.", "The ground state's band edges weren't searched for again with spin–orbit coupling, so its gap with that may be too wide."]}, "run_times": {"this_property": ["Our DFT code, HSE06 single point with band energies (8 atoms, 3×3×3 k-mesh, bands at 9 k-points): 2.0 min on 16 vCPUs (Intel Xeon).", "Our DFT code, r²SCAN+rVV10 single point with independent-particle optics (8 atoms, 60 k-points, 107 bands, k·p interpolation between the k-points): 2.5 min on 4 vCPUs (Intel Xeon).", "Our DFT code, r²SCAN+rVV10 single point with independent-particle optics (8 atoms, 60 k-points, 1 k-point for the optics, 35 empty bands): 77 s on 4 vCPUs (Intel Xeon).", "Together these used 48 vCPU-minutes."]}}